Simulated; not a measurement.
{"formula": "KEuGeS4", "space_group": "P2_1", "property": "electric field gradients and quadrupole couplings", "method": {"name": "r²SCAN+rVV10", "program": "dft", "known_error": "In our tests on 74 crystals, none a known magnet or with a U, 83 quadrupole couplings lay typically 10% from the measured ones, but small ones can be far off, and in four salts with nearly degenerate d orbitals Fe's Mössbauer splittings were mostly 1.6 to 3 times too large."}, "notes": ["The gradients are for atoms at rest. Vzz is the tensor's principal value of largest size. A coupling is the size of eQVzz/h, for the isotope's tabulated quadrupole moment Q (Stone, IAEA, INDC(NDS)-0833, 2021). A site's number counts its element's sites in the structure's order.", "Spin–orbit coupling is left out, which can move the gradients at and beside Eu. In our tests it moved some heavy elements' by next to nothing, and Bi's in Bi₂Se₃ by over half.", "The gradients are those of the magnetic state, whose order, uneven filling of the orbitals or slight distortion can give a site a gradient or an asymmetry that the structure's symmetry forbids. Where it makes a site's atoms differ, the largest is given. An NQR line leaves out the hyperfine field of that order, which would split it.", "The remaining notes are on the crystal's structure and ground state.", "r²SCAN can make the volume of a compound of divalent Eu 5% too small. It also binds trivalent Eu too weakly, by about 0.6 eV for each Eu atom beyond its usual error, in our test against measurement."], "caution": "Some of these results are doubtful; see the notes after them.", "values": {"sites": {"K": {"Vzz_1e21_V_per_m2": 0.91, "asymmetry": 0.32, "Vzz_axis": "at 49° to its shortest bond (to S)", "isotope": "39K", "quadrupole_coupling_size_MHz": 1.33, "highest_NQR_line_MHz": 0.674}, "Eu": {"Vzz_1e21_V_per_m2": null}, "Ge": {"Vzz_1e21_V_per_m2": -2.68, "asymmetry": 0.59, "isotope": "73Ge", "quadrupole_coupling_size_MHz": 12.7, "highest_NQR_line_MHz": 2.05}, "S1": {"Vzz_1e21_V_per_m2": 11.7, "asymmetry": 0.1, "isotope": "33S", "quadrupole_coupling_size_MHz": 19.7, "highest_NQR_line_MHz": 9.85}, "S2": {"Vzz_1e21_V_per_m2": 14.0, "asymmetry": 0.14, "isotope": "33S", "quadrupole_coupling_size_MHz": 23.5, "highest_NQR_line_MHz": 11.8}, "S3": {"Vzz_1e21_V_per_m2": 11.8, "asymmetry": 0.09, "isotope": "33S", "quadrupole_coupling_size_MHz": 19.9, "highest_NQR_line_MHz": 9.95}, "S4": {"Vzz_1e21_V_per_m2": 12.6, "asymmetry": 0.09, "isotope": "33S", "quadrupole_coupling_size_MHz": 21.1, "highest_NQR_line_MHz": 10.5}}}, "structure": {"cell": {"a": 6.617, "b": 6.665, "c": 8.521, "beta": 107.71}, "sites": [["K", "2a", 0.2358, 0, 0.4363], ["Eu", "2a", 0.2658, 0.9743, 0.9426], ["Ge", "2a", 0.2807, 0.5188, 0.1831], ["S", "2a", 0.0742, 0.5728, 0.9283], ["S", "2a", 0.0842, 0.5246, 0.3478], ["S", "2a", 0.4739, 0.2568, 0.7704], ["S", "2a", 0.4785, 0.2459, 0.212]], "relaxed_in": "r²SCAN+rVV10", "starting_structure": "a measured one from the Crystallography Open Database"}, "ground_state": {"method": "r²SCAN+rVV10", "program": "dft", "energy_above_hull_meV_per_atom": 18, "magnetic_order": "ferromagnetic", "kind_of_order_is_decided_in_this_method": false}, "notes_on_the_results": {"notes": ["In 10²¹ V/m², Vzz comes out as −5.0 (asymmetry 0.80) at Eu. That isn't given as a value, since the f shell isn't half full, and this calculation can't be relied on for which of its orbitals are filled.", "At Ge, S1, S2, S3 and S4, a coarser mesh of k-points may change the gradient by up to a quarter, or by 0.04 × 10²¹ V/m² where it is small.", "Where the asymmetry is near 1, Vzz's sign and axis say little.", "The remaining notes are on the crystal's structure and ground state.", "Its Eu has a moment of about 6 μB, which marks it as trivalent, or nearly so. The real trivalent ion has no moment in its ground state, since its orbital moment, which is left out here, cancels its spin. r²SCAN+rVV10 also puts its one empty majority-spin 4f level at or just above the Fermi level, which closes any real gap or makes it far too narrow.", "The magnetic order is undecided, since the lowest states are too close to rank with confidence.", "r²SCAN puts europium's filled 4f states too high, which often closes a gap, and then makes its magnetic order unreliable. In that functional the crystal's electrons nearly fill whole bands, so the real one may well be a semiconductor.", "r²SCAN+rVV10 can choose the wrong magnetic order in a metal."]}, "run_times": {"this_property": ["r²SCAN+rVV10 single point with electric field gradients, 2 runs (14 atoms, spin-polarised): 2.8 min (240 k-points) and 5.0 min (528 k-points) on 16 vCPUs (AMD EPYC)."]}}